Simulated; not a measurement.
{"formula": "Ni2CoSi", "space_group": "P4/mmm", "property": "relaxed structure and formation energy", "method": {"name": "r²SCAN", "program": "dft", "known_error": "On magnetic metals in our tests, it missed measured formation enthalpies by 0.08 eV per atom and volumes by 2% on average. Its competing phases and elements may have used any of our builds. Put on one zero, their energies agreed within 0.13 meV per atom in nine of ten, but about one magnetic run in fifty ended in another state."}, "notes": ["A learned potential took the relaxation's first steps, and DFT finished it. No distortion of lower symmetry was looked for, except any that an order of spins or orbitals brings, so the crystal may be unstable against one.", "The hull is built from a list of measured and predicted phases of these elements, in the same method. Most of those were relaxed by a learned potential and then loosely by DFT, which in a few left the potential's cell as it was.", "In our tests the cohesive energies of 22 transition metals missed by 0.4 eV per atom on average, and a compound carries its elements' errors in proportion.", "The states at the Fermi level are averaged over about 0.1 eV.", "r²SCAN puts the magnetic metals Cr, Fe and Co too low in energy beside many of their compounds, so one that has been made can seem unstable, most of all where that element is among its competing phases. In our tests, the formation energies of CoSb, Co₂P, Zr₂Co, HfCo₂, FeGe, FeSi and Cr₃Si lay about 0.1 to 0.2 eV per atom above measured ones, but those of Pt's alloys with Cr or Fe (CrPt₃, FePt, FePt₃ and Fe₃Pt) lay about as far below.", "r²SCAN can give a metal moments that are too large, or that the real one lacks, and can choose the wrong order."], "structure": {"cell": {"a": 3.437, "c": 3.534}, "sites": [["Ni", "2e", 0, 0.5, 0.5], ["Co", "1a", 0, 0, 0], ["Si", "1c", 0.5, 0.5, 0]], "relaxed_in": "r²SCAN", "before_relaxation": {"source": "a calculated one from the Alexandria database", "space_group": "P4/mmm", "cell": {"a": 3.462, "c": 3.578}, "sites": [["Ni", "2e", 0, 0.5, 0.5], ["Co", "1a", 0, 0, 0], ["Si", "1c", 0.5, 0.5, 0]]}}, "values": {"formation_energy_eV_per_atom": -0.328, "energy_above_hull_meV_per_atom": 69, "cohesive_energy_eV_per_atom": 5.0, "band_gap_eV": 0.0, "states_at_fermi_level_per_eV_per_atom": 0.32, "unenhanced_sommerfeld_coefficient_mJ_per_K2_per_mol_of_atoms": 0.75, "density_g_per_cm3": 8.13, "volume_Å3_per_atom": 10.44, "magnetic_order": "antiferromagnetic", "kind_of_order_is_decided_in_this_method": true, "net_moment_μB_per_formula_unit": 0.0, "dimensions_of_bonding": 3, "is_polar": false, "nearest_neighbours_Å": {"Co–Si": 2.43, "Ni–Ni": 2.43}, "neighbours": {"Ni": "4 Ni at 2.43 Å, 4 Co at 2.46 Å and 4 Si at 2.46 Å [cuboctahedron]", "Co": "4 Si at 2.43 Å and 8 Ni at 2.46 Å [cuboctahedron]", "Si": "4 Co at 2.43 Å and 8 Ni at 2.46 Å [cuboctahedron]"}, "shortest_distances_of_other_pairs_Å": {"Co–Co": 3.44, "Si–Si": 3.44}, "lowest_mixture_of_other_formulas": [{"formula": "Ni2Si", "space_group": "Pnma", "share_of_atoms": 0.75, "formation_energy_eV_per_atom": -0.529, "structure_is_from": "the Materials Project"}, {"formula": "Co", "share_of_atoms": 0.25}], "energy_above_that_mixture_meV_per_atom": 69}, "notes_on_the_results": {"notes": ["The formation energy is relative to ferromagnetic fcc Ni, ferromagnetic fcc Co (lower in r²SCAN than its usual form) and diamond Si.", "Another structure of this formula, one built by analogy with a form of Fe₂CoSi, in space group F-43m, lies 45 meV per atom above the crystal.", "The relaxed crystal is itself among the listed phases, one from Alexandria."]}, "run_times": {"relaxation_and_ground_state": ["The learned potential PET-OMat, first guess at the structure, which DFT may not use (4 atoms): 11 s on 4 vCPUs (AMD EPYC).", "r²SCAN single point, 11 runs: from 4 s (4 atoms, 1,008 k-points, light settings) to 31 s (16 atoms, 256 k-points, spin-polarised, light settings) on 4 vCPUs (AMD EPYC), summing to 2.5 min.", "r²SCAN single point, 3 runs (spin-polarised): from 16 s (16 atoms, 256 k-points, light settings) to 42 s (16 atoms, 1,350 k-points) on 16 vCPUs (AMD EPYC), summing to 74 s.", "r²SCAN relaxation (4 atoms, 864 k-points, spin-polarised, 5 steps): 14 s on 4 vCPUs (AMD EPYC).", "r²SCAN relaxation, 5 runs (spin-polarised): from 11 s (8 atoms, 432 k-points, 5 steps) to 23 s (16 atoms, 256 k-points, 5 steps) on 16 vCPUs (AMD EPYC), summing to 82 s.", "r²SCAN single point with band energies (16 atoms, 1,350 k-points, bands at 141 k-points, spin-polarised): 80 s on 16 vCPUs (AMD EPYC).", "Together these used 74 vCPU-minutes."]}}